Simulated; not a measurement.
{"material": "amorphous SiO₂/largely crystalline HfO₂ with an oxide layer of 75% Be and 25% Ca", "family": "dipole layers between amorphous silica and largely crystalline hafnia", "design": {"dopant": "Be", "codopant": "Ca", "share": 25}, "added_cations_1e14_per_cm2": {"Be": 5.44, "Ca": 1.81}, "method": "Learned potentials made this structure. NEP89 quenched the two films, and PET-MAD relaxed them, and then, with every mass set to 25 u, melted the middle of the stack at 5000 K, held it at 3200 K for 4.5 ps, cooled it to 1400 K in 9 ps and then to 100 K, and relaxed it. r²SCAN at 500 eV (PAW, Γ point, dipole correction) then relaxed it for up to 12 steps, towards 0.12 eV/Å. Atoms tagged 0 stayed where the potentials put them, and those tagged 2 moved as one body. The undoped stacks' and crystalline oxides' values were calculated beforehand in the DFT code, with the same PAW files. A threshold shift is the vacuum step of a blank, which is the same stack with a layer of HfO₂, less this stack's.", "check_against_measurements": "This method missed its check: for six elements, differences between mean shifts were 0.32 V off, where 0.25 was allowed and predicting no change gives 0.44. That supports a large change's direction, and not its size. The other quantities are unchecked. No measured shift was compared for Be. No measured shift was compared for Ca.", "limits": "There is no silicon channel, gate metal or fixed charge, and the layer was put at the interface by hand. The potentials have no explicit long-range electrostatics. PET-MAD's energies favour large dipoles more than r²SCAN's do, so it probably exaggerates differences between layers. The slab's free faces can set its gap. The melt's height is fixed by an assumed volume for each oxide, which the added thickness mostly repeats.", "note": "This is one small glass. Its step scatters from glass to glass by 0.6 to 1.2 V, depending on the layer, so only the mean of many is a prediction. A state's shares are as the DFT code divides it among the atoms, and another division would give other shares.", "zero_of_the_shifts": "The blank only adds HfO₂ to HfO₂, which should shift nothing, yet its vacuum step lies 0.26 ± 0.05 V from that of the stack with no layer, for an unknown cause. So the zero of these shifts is unsure by about that much, and those from the blank were mostly more negative than the measured ones. This layer's mean shift is negative from the blank and positive from the stack with no layer, so the calculation doesn't show which way it moves a threshold.", "threshold_shift_of_all_cells_V": {"mean": -0.222, "standard_error": 0.069, "cells": 128, "mean_from_the_stack_with_no_layer": 0.042}, "r2SCAN": {"vacuum_step_hafnia_less_silica_eV": -1.504, "slab_gap_eV": 3.474, "highest_filled_state_shares": {"Si": 0.0, "O": 0.94, "Hf": 0.06, "Be": 0.0, "Ca": 0.0}, "lowest_empty_state_shares": {"Si": 0.0, "O": 0.44, "Hf": 0.56, "Be": 0.0, "Ca": 0.0}, "threshold_shift_V": 0.343, "largest_force_left_eV_per_angstrom": 0.1, "dopants": {"Be": {"effective_coordination_number": 3.34, "oxygen_bond_angstrom": 1.608, "share_of_its_oxygens_on_Si": 0.47, "share_of_its_oxygens_on_Hf": 0.59}, "Ca": {"effective_coordination_number": 4.32, "oxygen_bond_angstrom": 2.326, "share_of_its_oxygens_on_Si": 0.33, "share_of_its_oxygens_on_Hf": 0.56}}, "Si_O_Si_bridges": 40, "oxygens_on_one_Si": 16, "O_O_bonds": 0}, "structure_from_the_learned_potentials": {"cell_angstrom": [10.5, 10.5, 28.0], "elements": "Si Si O O Si O Si O Si Si O O O O O O Si O O Si O O Si O O O O O Si O O O O Si O O Si Si O O Si O Si Si O O Si Si O O O O O O Si O O O O O O O Si O O Si O Si Si O O Si O O O O O O Hf O Hf O O O Hf O O O O O O O Hf O O Hf O O O Hf O Hf Hf Hf Hf O Hf O Hf Hf O Hf O O O O O Hf O O Hf Hf O O Hf Hf O O O O O O O O O Hf Hf O O O Hf O Hf Hf O Be Ca Be O Be O O Be O Be Ca O O O Be", "tags": "0101000011100001110111100100111111100110000111000101011000111001111011102221111221112111112212221111212212212112212121122121211112111222112111121111111111111111", "positions_angstrom": [[4.026, 0.804, 6.042], [7.813, 2.894, 16.734], [7.85, 9.579, 5.196], [8.041, 5.988, 9.725], [6.425, 9.243, 5.953], [7.815, 1.216, 8.41], [9.622, 6.257, 5.871], [5.628, 2.714, 8.689], [5.034, 8.181, 10.4], [2.734, 2.494, 10.525], [2.661, 5.935, 11.7], [0.784, 2.546, 5.351], [5.471, 4.987, 5.402], [0.204, 5.222, 5.17], [9.85, 6.064, 7.49], [6.042, 7.716, 9.262], [6.946, 2.149, 9.47], [1.753, 10.023, 9.509], [6.724, 6.075, 7.463], [6.63, 6.254, 9.028], [10.198, 4.538, 9.601], [3.632, 3.78, 10.144], [1.934, 2.962, 13.127], [9.876, 7.841, 5.524], [8.093, 5.905, 5.361], [5.195, 9.751, 10.67], [2.8, 4.302, 5.29], [1.184, 4.244, 7.364], [8.757, 4.654, 10.32], [6.398, 1.517, 10.884], [1.67, 6.114, 9.091], [2.168, 2.022, 9.095], [6.423, 2.942, 17.709], [4.708, 4.02, 8.978], [5.576, 5.199, 9.64], [3.598, 0.368, 7.575], [8.024, 10.09, 8.319], [2.245, 6.819, 10.444], [0.665, 3.594, 13.881], [4.524, 2.376, 5.886], [1.084, 0.961, 5.654], [5.212, 10.276, 5.569], [9.383, 9.387, 5.766], [8.674, 9.412, 11.294], [9.031, 5.748, 15.143], [3.528, 7.688, 16.697], [1.238, 4.073, 5.752], [2.177, 0.593, 8.364], [4.113, 4.438, 7.543], [3.556, 1.386, 11.323], [6.049, 7.687, 5.555], [3.545, 7.731, 10.035], [2.629, 0.649, 5.173], [8.191, 9.468, 9.763], [6.005, 0.175, 11.723], [6.734, 9.429, 7.556], [9.28, 9.691, 7.371], [1.032, 0.646, 7.242], [7.919, 3.343, 9.911], [1.534, 2.904, 11.549], [1.071, 7.875, 10.863], [10.432, 10.447, 5.072], [4.257, 4.004, 5.985], [5.142, 0.224, 13.156], [3.908, 2.924, 18.428], [1.175, 9.485, 10.93], [10.181, 10.051, 11.329], [0.467, 5.274, 8.384], [5.63, 7.172, 13.265], [8.69, 7.911, 11.796], [5.666, 7.482, 11.725], [6.55, 6.152, 5.868], [5.476, 9.788, 22.116], [7.942, 8.369, 20.773], [2.927, 9.912, 22.229], [6.21, 0.665, 16.154], [7.394, 3.091, 15.231], [0.131, 1.229, 20.165], [4.128, 6.26, 15.387], [10.45, 9.94, 22.272], [9.778, 1.365, 21.919], [3.476, 5.005, 16.886], [0.16, 8.157, 20.168], [8.739, 4.051, 17.441], [9.545, 4.703, 21.786], [5.438, 8.34, 20.05], [3.229, 10.008, 15.1], [5.907, 5.632, 16.303], [4.166, 6.51, 18.7], [0.205, 4.836, 20.134], [3.038, 6.569, 22.156], [7.966, 4.517, 20.602], [5.062, 1.237, 17.762], [0.542, 3.028, 22.065], [8.411, 6.395, 22.247], [6.698, 9.973, 20.546], [3.282, 3.83, 13.367], [4.666, 8.143, 14.166], [5.477, 4.748, 20.198], [5.033, 8.301, 18.076], [5.506, 1.313, 20.31], [2.5, 3.139, 17.015], [4.181, 8.251, 21.667], [1.871, 3.024, 20.54], [7.735, 10.016, 16.888], [2.694, 8.278, 20.253], [1.583, 9.975, 20.622], [3.849, 1.967, 16.013], [4.233, 1.065, 21.92], [0.151, 1.06, 18.006], [2.294, 6.256, 14.699], [9.603, 8.044, 21.824], [0.351, 6.455, 22.128], [1.436, 6.54, 18.363], [2.772, 4.816, 20.312], [3.938, 9.979, 17.688], [5.759, 1.755, 22.928], [7.77, 6.662, 16.543], [1.28, 10.002, 18.589], [8.629, 2.975, 22.628], [6.907, 6.343, 20.729], [10.361, 4.921, 18.127], [8.017, 0.885, 21.198], [0.962, 4.516, 16.524], [4.301, 4.952, 21.821], [8.743, 6.461, 13.06], [6.469, 8.307, 16.686], [8.735, 1.508, 17.019], [9.317, 9.955, 18.23], [3.457, 3.029, 21.99], [1.276, 8.774, 16.304], [9.377, 6.633, 17.896], [1.427, 1.416, 16.436], [5.53, 6.781, 22.103], [2.711, 1.16, 20.398], [1.664, 6.479, 20.558], [5.291, 4.82, 18.174], [6.811, 6.319, 18.579], [5.989, 4.308, 22.607], [1.066, 2.955, 18.54], [0.512, 5.323, 14.725], [7.039, 7.063, 14.019], [0.061, 8.366, 17.778], [6.818, 2.822, 21.688], [7.502, 10.149, 12.172], [4.473, 9.702, 14.218], [5.57, 2.217, 14.467], [2.905, 6.462, 17.779], [4.818, 5.761, 13.464], [2.85, 9.226, 16.49], [0.109, 6.861, 13.468], [8.915, 8.458, 16.237], [3.524, 5.181, 12.672], [2.316, 1.466, 13.719], [2.643, 0.996, 15.275], [1.618, 8.417, 14.019], [8.808, 4.86, 11.919], [6.485, 10.18, 18.513], [2.144, 9.798, 12.201], [2.895, 0.621, 12.454]]}, "structure_after_r2SCAN": {"cell_angstrom": [10.5, 10.5, 28.0], "elements": "Si Si O O Si O Si O Si Si O O O O O O Si O O Si O O Si O O O O O Si O O O O Si O O Si Si O O Si O Si Si O O Si Si O O O O O O Si O O O O O O O Si O O Si O Si Si O O Si O O O O O O Hf O Hf O O O Hf O O O O O O O Hf O O Hf O O O Hf O Hf Hf Hf Hf O Hf O Hf Hf O Hf O O O O O Hf O O Hf Hf O O Hf Hf O O O O O O O O O Hf Hf O O O Hf O Hf Hf O Be Ca Be O Be O O Be O Be Ca O O O Be", "tags": "0101000011100001110111100100111111100110000111000101011000111001111011102221111221112111112212221111212212212112212121122121211112111222112111121111111111111111", "positions_angstrom": [[4.026, 0.804, 6.042], [7.847, 2.943, 16.75], [7.85, 9.579, 5.196], [8.039, 5.994, 9.736], [6.425, 9.243, 5.953], [7.815, 1.216, 8.41], [9.622, 6.257, 5.871], [5.628, 2.714, 8.689], [5.046, 8.191, 10.397], [2.748, 2.492, 10.519], [2.691, 5.938, 11.701], [0.784, 2.546, 5.351], [5.471, 4.987, 5.402], [0.204, 5.222, 5.17], [9.85, 6.064, 7.49], [6.046, 7.722, 9.258], [6.953, 2.156, 9.464], [1.762, 10.014, 9.506], [6.724, 6.075, 7.463], [6.633, 6.259, 9.025], [10.201, 4.538, 9.602], [3.641, 3.778, 10.141], [2.002, 2.978, 13.13], [9.876, 7.841, 5.524], [8.093, 5.905, 5.361], [5.211, 9.758, 10.687], [2.8, 4.302, 5.29], [1.184, 4.244, 7.364], [8.761, 4.661, 10.32], [6.423, 1.513, 10.88], [1.668, 6.119, 9.095], [2.161, 2.018, 9.102], [6.461, 2.976, 17.722], [4.715, 4.023, 8.974], [5.577, 5.206, 9.638], [3.598, 0.368, 7.575], [8.024, 10.09, 8.319], [2.258, 6.818, 10.444], [0.753, 3.618, 13.91], [4.524, 2.376, 5.886], [1.084, 0.961, 5.654], [5.212, 10.276, 5.569], [9.383, 9.387, 5.766], [8.693, 9.407, 11.286], [9.081, 5.789, 15.159], [3.581, 7.722, 16.692], [1.238, 4.073, 5.752], [2.177, 0.593, 8.364], [4.113, 4.438, 7.543], [3.567, 1.38, 11.316], [6.049, 7.687, 5.555], [3.555, 7.742, 10.044], [2.629, 0.649, 5.173], [8.196, 9.465, 9.762], [6.036, 0.18, 11.728], [6.734, 9.429, 7.556], [9.28, 9.691, 7.371], [1.032, 0.646, 7.242], [7.914, 3.355, 9.916], [1.568, 2.913, 11.564], [1.088, 7.874, 10.876], [10.432, 10.447, 5.072], [4.257, 4.004, 5.985], [5.194, 0.243, 13.168], [3.941, 2.964, 18.43], [1.19, 9.483, 10.928], [10.196, 10.049, 11.329], [0.467, 5.274, 8.384], [5.671, 7.202, 13.26], [8.717, 7.906, 11.795], [5.686, 7.494, 11.72], [6.55, 6.152, 5.868], [5.494, 9.834, 22.128], [7.96, 8.415, 20.785], [2.944, 9.957, 22.241], [6.25, 0.708, 16.151], [7.436, 3.14, 15.244], [0.144, 1.291, 20.176], [4.176, 6.287, 15.388], [10.467, 9.985, 22.284], [9.796, 1.411, 21.931], [3.518, 5.042, 16.891], [0.172, 8.19, 20.181], [8.758, 4.113, 17.459], [9.562, 4.748, 21.798], [5.445, 8.4, 20.06], [3.277, 10.036, 15.111], [5.949, 5.667, 16.324], [4.195, 6.55, 18.71], [0.217, 4.881, 20.144], [3.055, 6.615, 22.169], [7.984, 4.563, 20.614], [5.099, 1.272, 17.755], [0.559, 3.074, 22.078], [8.428, 6.44, 22.259], [6.715, 10.019, 20.558], [3.361, 3.835, 13.353], [4.716, 8.173, 14.167], [5.498, 4.79, 20.209], [5.076, 8.329, 18.081], [5.523, 1.358, 20.322], [2.539, 3.176, 17.02], [4.199, 8.297, 21.679], [1.888, 3.07, 20.552], [7.779, 10.062, 16.889], [2.711, 8.324, 20.265], [1.6, 10.02, 20.635], [3.889, 2.011, 16.007], [4.25, 1.111, 21.932], [0.185, 1.11, 18.011], [2.34, 6.271, 14.712], [9.621, 8.09, 21.836], [0.368, 6.5, 22.14], [1.481, 6.587, 18.374], [2.789, 4.862, 20.324], [3.973, 10.007, 17.698], [5.776, 1.801, 22.94], [7.828, 6.702, 16.556], [1.296, 10.055, 18.608], [8.646, 3.02, 22.64], [6.925, 6.389, 20.742], [10.396, 4.959, 18.137], [8.034, 0.93, 21.21], [0.999, 4.563, 16.538], [4.318, 4.998, 21.833], [8.783, 6.47, 13.069], [6.522, 8.348, 16.707], [8.765, 1.564, 17.046], [9.351, 9.997, 18.229], [3.475, 3.075, 22.002], [1.327, 8.805, 16.324], [9.421, 6.671, 17.91], [1.476, 1.44, 16.446], [5.547, 6.827, 22.116], [2.729, 1.206, 20.41], [1.682, 6.524, 20.571], [5.314, 4.859, 18.182], [6.836, 6.371, 18.6], [6.007, 4.353, 22.62], [1.106, 3.002, 18.547], [0.562, 5.35, 14.733], [7.079, 7.09, 14.012], [0.094, 8.403, 17.781], [6.836, 2.868, 21.7], [7.53, 10.145, 12.175], [4.524, 9.732, 14.232], [5.62, 2.266, 14.458], [2.946, 6.509, 17.775], [4.861, 5.788, 13.466], [2.901, 9.255, 16.497], [0.145, 6.886, 13.48], [8.97, 8.494, 16.247], [3.579, 5.196, 12.661], [2.368, 1.481, 13.722], [2.693, 1.027, 15.283], [1.652, 8.447, 14.031], [8.827, 4.873, 11.924], [6.524, 10.229, 18.518], [2.154, 9.81, 12.203], [2.906, 0.628, 12.452]]}, "run_times": ["melt and quench of 2 cells with the learned potential PET-MAD, 64 runs (160 atoms): 3,147 to 11,234 s each on 4 vCPUs (AMD EPYC, Intel Xeon).", "r²SCAN relaxation, 128 runs (160 atoms): 100 to 1,109 s each on 16 vCPUs (AMD EPYC, Intel Xeon).", "HSE06 single point, 4 runs (160 atoms): 388 to 697 s each on 16 vCPUs (AMD EPYC, Intel Xeon)."]}